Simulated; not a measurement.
{"formula": "Zn4MnS5", "space_group": "P3m1", "property": "effective masses", "method": {"name": "r²SCAN without spin–orbit coupling or phonons, as the bare bands' conductivity masses, averaged over each edge's carriers at 300 K", "program": "The DFT code and BoltzTraP2 26.3.1", "known_error": "We have no test on magnets or on bands as narrow as its electrons', whose masses depend strongly on the functional, and whose real carriers often hop as small polarons."}, "notes": ["A carrier's mass is the harmonic mean over directions.", "The distance to the next band is the least at one k-point, among the states within 0.1 eV of the edge.", "The masses are averaged over magnetic domains.", "The moments are held in their order, which a real crystal may have lost at 300 K. Another order, even of nearly the same energy, can halve or double a heavy mass.", "Values are capped at 50 mₑ. A heavier mass is only rough, and the interpolation's noise can make it far too light.", "The remaining notes are on the crystal's structure and ground state.", "A non-collinear magnetic order, of which none was calculated, may be lower.", "r²SCAN can choose the wrong magnetic order, or give one to a crystal that really has none."], "caution": "The crystal's structure or ground state is in some doubt; see the notes after the results.", "values": {"electron_mass_mₑ": 3.1, "electron_masses_by_direction_mₑ": {"in the ab plane": 2.2, "along c": 22}, "electron_density_of_states_mass_mₑ": 3.4, "effective_density_of_conduction_states_at_300_K_per_cm3": 1.6e+20, "distance_to_the_next_conduction_band_of_its_spin_eV": 0.09, "hole_mass_mₑ": 1.5, "hole_masses_by_direction_mₑ": {"in the ab plane": 1.0, "along c": "over 50"}, "hole_density_of_states_mass_mₑ": 2.0, "effective_density_of_valence_states_at_300_K_per_cm3": 7.2e+19, "distance_to_the_next_valence_band_of_its_spin_eV": 0.1}, "structure": {"cell": {"a": 3.822, "c": 31.553}, "sites": [["Zn", "1a", 0, 0, 0], ["Zn", "1a", 0, 0, 0.1974], ["Zn", "1a", 0, 0, 0.3948], ["Zn", "1a", 0, 0, 0.5922], ["Zn", "1a", 0, 0, 0.7961], ["Zn", "1b", "1/3", "2/3", 0.0987], ["Zn", "1b", "1/3", "2/3", 0.2961], ["Zn", "1b", "1/3", "2/3", 0.4936], ["Mn", "1b", "1/3", "2/3", 0.6946], ["Mn", "1b", "1/3", "2/3", 0.8984], ["S", "1a", 0, 0, 0.0741], ["S", "1a", 0, 0, 0.2715], ["S", "1a", 0, 0, 0.469], ["S", "1a", 0, 0, 0.6663], ["S", "1a", 0, 0, 0.8702], ["S", "1b", "1/3", "2/3", 0.1728], ["S", "1b", "1/3", "2/3", 0.3702], ["S", "1b", "1/3", "2/3", 0.5677], ["S", "1b", "1/3", "2/3", 0.7711], ["S", "1b", "1/3", "2/3", 0.975]], "relaxed_in": "r²SCAN", "starting_structure": "a calculated one from the Materials Project"}, "ground_state": {"method": "r²SCAN", "program": "dft", "energy_above_hull_meV_per_atom": 9, "magnetic_order": "antiferromagnetic"}, "notes_on_the_results": {"notes": ["Holes: 1.01 mₑ in the ab plane and 16000 along c, with a harmonic mean of 1.51. Their density-of-states mass, with all bands and valleys, is 2.01 mₑ. At the edge's own wavevector, the next band of its spin lies 0.13 eV lower. Among the states within 0.1 eV of the edge, that vertical distance falls to about 0.10 eV.", "The magnetic cell is twice as large as the crystal's primitive cell. That folds the bands, so the next band can be the same one, brought from another wavevector.", "The remaining notes are on the crystal's structure and ground state.", "In its magnetic order, a distortion strains the crystal by up to 0.2% and shifts atoms by up to 0.02 Å, which is averaged out in the structure that is given.", "Without a U, the gap in r²SCAN of a compound with moments on an open d shell can be several times too narrow."]}, "run_times": {"this_property": ["r²SCAN single point with band energies, 9 runs (40 atoms, 48 k-points, spin-polarised): from 39 s (bands at 2 k-points) to 5.9 min (bands at 253 k-points) on 16 vCPUs (AMD EPYC), summing to 37 min.", "BoltzTraP2, band interpolation and Boltzmann transport (40 atoms, 18 bands, 591 irreducible k-points): 13 s on 4 vCPUs (AMD EPYC).", "Together these used 9.8 vCPU-hours."]}}